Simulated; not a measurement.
{"formula": "CsCd4As3", "space_group": "P4/mmm", "property": "band gap under pressure", "method": {"name": "r²SCAN+rVV10, from cells of slightly less and more volume with the shape and atoms relaxed, at 0 K", "program": "dft", "known_error": "In our tests of r²SCAN on nine mostly stiff crystals without moments, the gap's dE/d ln V was on average 1.0 eV from the measured one and its dE/dP 7 meV per GPa, though a soft crystal's error per GPa can be many times that."}, "caution": "Some of these results are doubtful; see the notes after them.", "values": {"gap_slope_with_pressure_meV_per_GPa": -13.0, "gap_slope_with_log_volume_eV": 0.41, "least_direct_gap_slope_with_log_volume_eV": 0.41, "hydrostatic_bulk_modulus_GPa": 32.0}, "structure": {"cell": {"a": 4.498, "c": 10.788}, "sites": [["Cs", "1a", 0, 0, 0], ["Cd", "4i", 0, 0.5, 0.3365], ["As", "1b", 0, 0, 0.5], ["As", "2h", 0.5, 0.5, 0.1981]], "relaxed_in": "r²SCAN+rVV10", "starting_structure": "a measured one from the Crystallography Open Database"}, "ground_state": {"method": "r²SCAN+rVV10", "program": "dft", "energy_above_hull_meV_per_atom": 0, "band_gap_eV": 0.61, "magnetic_order": "none"}, "notes_on_the_results": {"notes": ["With 2% less and more volume (steps of 0.02 in ln V), and the shape and atoms relaxed, the pressure changes by +0.68 and −0.60 GPa, which is a bulk modulus of 32.0 GPa. Each 1% of volume changes a by 0.23% and c by 0.54%.", "The r²SCAN+rVV10 gap changes by −11 meV when squeezed and by +5 meV when stretched, so dE/d ln V is 0.41 eV and dE/dP is −13.0 meV per GPa. The two sides differ, so that slope is rough.", "The gap stays direct, so the least direct gap has nearly the same slope.", "A slope of under 1 eV in the volume is within the method's error, so even its sign is unsure.", "The remaining notes are on the crystal's structure and ground state.", "An estimate puts this formula's other structure higher. It rests on a stored DFT result in the DFT code's r²SCAN, shifted by a fit to the scale of the DFT code's r²SCAN+rVV10. Only the shift depends on a structure that a learned potential relaxed.", "At its size, the gap in r²SCAN+rVV10 is typically 20 to 40% too narrow, by our tests, and can be under half the real one."]}, "run_times": {"this_property": ["r²SCAN+rVV10 relaxation in a fixed cell, 5 runs (8 atoms, 196 k-points): from 7 s (1 step) to 13 s (3 steps) on 16 vCPUs (AMD EPYC), summing to 46 s.", "r²SCAN+rVV10 single point with band energies, 3 runs (8 atoms, 100 k-points, bands at 30 k-points): 13 to 14 s each on 4 vCPUs (AMD EPYC), summing to 40 s.", "Together these used 15 vCPU-minutes."]}}